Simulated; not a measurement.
{"formula": "Cu2CdGeS4", "space_group": "Pmn2_1", "property": "electric field gradients and quadrupole couplings", "method": {"name": "r²SCAN", "program": "dft", "known_error": "In our tests on 74 crystals, 83 quadrupole couplings of various elements lay typically 10% from the measured ones, and within 25% four times in five, though small ones can be far off."}, "notes": ["The gradients are for atoms at rest. Vzz is the tensor's principal value of largest size. A coupling is the size of eQVzz/h, for the isotope's tabulated quadrupole moment Q (Stone, IAEA, INDC(NDS)-0833, 2021). A site's number counts its element's sites in the structure's order.", "The remaining notes are on the crystal's structure and ground state.", "r²SCAN puts Cu's and Ag's filled d levels too high, so such a compound's gap is typically 0.6 to 1.1 eV too narrow, and can close."], "caution": "Some of these results are doubtful; see the notes after them.", "structure": {"cell": {"a": 7.698, "b": 6.536, "c": 6.294}, "sites": [["Cu", "4b", 0.2492, 0.172, 0], ["Cd", "2a", 0, 0.3423, 0.4983], ["Ge", "2a", 0, 0.6776, 0.9958], ["S", "2a", 0, 0.3451, 0.9027], ["S", "2a", 0, 0.7047, 0.3523], ["S", "4b", 0.2304, 0.8449, 0.8629]], "relaxed_in": "r²SCAN", "starting_structure": "a measured one from the Crystallography Open Database"}, "values": {"sites": {"Cu": {"Vzz_1e21_V_per_m2": 1.43, "asymmetry": 0.94, "Vzz_axis": "at 31° to its shortest bond (to S)", "isotope": "63Cu", "quadrupole_coupling_size_MHz": 7.58, "highest_NQR_line_MHz": 4.31}, "Cd": {"Vzz_1e21_V_per_m2": 2.21, "asymmetry": 0.2}, "Ge": {"Vzz_1e21_V_per_m2": 0.38, "asymmetry": 0.81, "isotope": "73Ge", "quadrupole_coupling_size_MHz": 1.79, "highest_NQR_line_MHz": 0.282}, "S1": {"Vzz_1e21_V_per_m2": 11.8, "asymmetry": 0.33, "isotope": "33S", "quadrupole_coupling_size_MHz": 19.8, "highest_NQR_line_MHz": 10.1}, "S2": {"Vzz_1e21_V_per_m2": 12.7, "asymmetry": 0.14, "isotope": "33S", "quadrupole_coupling_size_MHz": 21.3, "highest_NQR_line_MHz": 10.7}, "S3": {"Vzz_1e21_V_per_m2": 11.5, "asymmetry": 0.24, "isotope": "33S", "quadrupole_coupling_size_MHz": 19.3, "highest_NQR_line_MHz": 9.72}}}, "ground_state": {"method": "r²SCAN", "program": "dft", "energy_above_hull_meV_per_atom": 0, "magnetic_order": "none"}, "notes_on_the_results": {"notes": ["By Löwdin's projections, Cu's d orbitals hold 9.81 electrons, and dxy + dx²−y² − (dxz + dyz)/2 − dz² is +0.02, with z along the axis of Vzz. These counts move charge from anions to cations, so they compare only between sites with like neighbours, and to about 0.03 electron. A positive imbalance makes Vzz more positive, but uneven p orbitals, which aren't counted, often outweigh it.", "Where the asymmetry is near 1, Vzz's sign and axis say little."]}, "run_times": {"this_property": ["r²SCAN single point with electric field gradients (16 atoms, 120 k-points): 24 s on 4 vCPUs (AMD EPYC).", "r²SCAN single point (16 atoms, 120 k-points): 35 s on 4 vCPUs (AMD EPYC).", "Together these used 3.9 vCPU-minutes."]}}